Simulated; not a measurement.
{"formula": "V2O3F3", "space_group": "P1", "property": "electric field gradients and quadrupole couplings", "method": {"name": "r²SCAN+U (U = 1 eV on V)", "program": "dft", "known_error": "In our tests on 74 crystals, none a known magnet or with a U, 83 quadrupole couplings lay typically 10% from the measured ones, but small ones can be far off, and in four salts with nearly degenerate d orbitals Fe's Mössbauer splittings were mostly 1.6 to 3 times too large."}, "notes": ["The gradients are for atoms at rest. Vzz is the tensor's principal value of largest size. A coupling is the size of eQVzz/h, for the isotope's tabulated quadrupole moment Q (Stone, IAEA, INDC(NDS)-0833, 2021). A site's number counts its element's sites in the structure's order.", "The gradients are those of the magnetic state, whose order, uneven filling of the orbitals or slight distortion can give a site a gradient or an asymmetry that the structure's symmetry forbids. Where it makes a site's atoms differ, the largest is given. An NQR line leaves out the hyperfine field of that order, which would split it.", "The remaining notes are on the crystal's structure and ground state.", "r²SCAN+U can choose the wrong magnetic order, or give one to a crystal that really has none.", "A U can give moments to a compound with one d electron that really has none, as it does the metal SrVO₃, and VO₂, whose ions really pair."], "caution": "Some of these results are doubtful; see the notes after them.", "structure": {"cell": {"a": 5.165, "b": 5.154, "c": 12.987, "alpha": 88.94, "beta": 89.8, "gamma": 60.29}, "sites": [["V", "1a", 0, 0, 0], ["V", "1a", 0.0265, 0.9633, 0.5], ["V", "1a", 0.3223, 0.3583, 0.3408], ["V", "1a", 0.391, 0.3447, 0.8275], ["V", "1a", 0.6467, 0.657, 0.1588], ["V", "1a", 0.7209, 0.6298, 0.6685], ["O", "1a", 0.0063, 0.4257, 0.7408], ["O", "1a", 0.1342, 0.2334, 0.4044], ["O", "1a", 0.2675, 0.6532, 0.4074], ["O", "1a", 0.3703, 0.7664, 0.0755], ["O", "1a", 0.4376, 0.5542, 0.7379], ["O", "1a", 0.602, 0.4369, 0.2387], ["O", "1a", 0.6791, 0.249, 0.9039], ["O", "1a", 0.8047, 0.9125, 0.0748], ["O", "1a", 0.9239, 0.7715, 0.5748], ["F", "1a", 0.0437, 0.5648, 0.2374], ["F", "1a", 0.1066, 0.6684, 0.905], ["F", "1a", 0.2523, 0.1045, 0.9066], ["F", "1a", 0.3562, 0.9189, 0.5763], ["F", "1a", 0.4724, 0.996, 0.2381], ["F", "1a", 0.585, 0.9953, 0.7462], ["F", "1a", 0.7001, 0.0843, 0.3995], ["F", "1a", 0.7675, 0.3448, 0.5664], ["F", "1a", 0.9415, 0.3513, 0.0743]], "relaxed_in": "r²SCAN+U (U = 1 eV on V)", "starting_structure": "a calculated one from the Materials Project"}, "values": {"sites": {"V1": {"Vzz_1e21_V_per_m2": 4.03, "asymmetry": 0.36, "Vzz_axis": "at 89° to its shortest bond (to O)", "isotope": "51V", "quadrupole_coupling_size_MHz": 5.07, "highest_NQR_line_MHz": 1.07}, "V2": {"Vzz_1e21_V_per_m2": -2.49, "asymmetry": 0.77, "Vzz_axis": "at 84° to its shortest bond (to O)", "isotope": "51V", "quadrupole_coupling_size_MHz": 3.13, "highest_NQR_line_MHz": 0.628}, "V3": {"Vzz_1e21_V_per_m2": -5.79, "asymmetry": 0.56, "Vzz_axis": "at 24° to its shortest bond (to O)", "isotope": "51V", "quadrupole_coupling_size_MHz": 7.29, "highest_NQR_line_MHz": 1.51}, "V4": {"Vzz_1e21_V_per_m2": 6.83, "asymmetry": 0.88, "Vzz_axis": "at 88° to its shortest bond (to O)", "isotope": "51V", "quadrupole_coupling_size_MHz": 8.58, "highest_NQR_line_MHz": 1.69}, "V5": {"Vzz_1e21_V_per_m2": -6.88, "asymmetry": 0.56, "Vzz_axis": "at 26° to its shortest bond (to O)", "isotope": "51V", "quadrupole_coupling_size_MHz": 8.66, "highest_NQR_line_MHz": 1.79}, "V6": {"Vzz_1e21_V_per_m2": -3.98, "asymmetry": 0.25, "Vzz_axis": "at 85° to its shortest bond (to O)", "isotope": "51V", "quadrupole_coupling_size_MHz": 5.01, "highest_NQR_line_MHz": 1.07}, "O1": {"Vzz_1e21_V_per_m2": -0.74, "asymmetry": 0.58, "isotope": "17O", "quadrupole_coupling_size_MHz": 0.457, "highest_NQR_line_MHz": 0.13}, "O2": {"Vzz_1e21_V_per_m2": -2.63, "asymmetry": 0.43, "isotope": "17O", "quadrupole_coupling_size_MHz": 1.63, "highest_NQR_line_MHz": 0.472}, "O3": {"Vzz_1e21_V_per_m2": -4.45, "asymmetry": 0.24, "isotope": "17O", "quadrupole_coupling_size_MHz": 2.76, "highest_NQR_line_MHz": 0.818}, "O4": {"Vzz_1e21_V_per_m2": -4.76, "asymmetry": 0.23, "isotope": "17O", "quadrupole_coupling_size_MHz": 2.95, "highest_NQR_line_MHz": 0.875}, "O5": {"Vzz_1e21_V_per_m2": -4.87, "asymmetry": 0.14, "isotope": "17O", "quadrupole_coupling_size_MHz": 3.01, "highest_NQR_line_MHz": 0.9}, "O6": {"Vzz_1e21_V_per_m2": -3.55, "asymmetry": 0.47, "isotope": "17O", "quadrupole_coupling_size_MHz": 2.2, "highest_NQR_line_MHz": 0.634}, "O7": {"Vzz_1e21_V_per_m2": -4.24, "asymmetry": 0.17, "isotope": "17O", "quadrupole_coupling_size_MHz": 2.63, "highest_NQR_line_MHz": 0.784}, "O8": {"Vzz_1e21_V_per_m2": -1.04, "asymmetry": 0.81, "isotope": "17O", "quadrupole_coupling_size_MHz": 0.643, "highest_NQR_line_MHz": 0.176}, "O9": {"Vzz_1e21_V_per_m2": 0.96, "asymmetry": 0.92, "isotope": "17O", "quadrupole_coupling_size_MHz": 0.595, "highest_NQR_line_MHz": 0.159}, "F1": {"Vzz_1e21_V_per_m2": 12.3, "asymmetry": 0.03}, "F2": {"Vzz_1e21_V_per_m2": 13.0, "asymmetry": 0.19}, "F3": {"Vzz_1e21_V_per_m2": 9.92, "asymmetry": 0.21}, "F4": {"Vzz_1e21_V_per_m2": 10.7, "asymmetry": 0.21}, "F5": {"Vzz_1e21_V_per_m2": 13.1, "asymmetry": 0.12}, "F6": {"Vzz_1e21_V_per_m2": 14.2, "asymmetry": 0.09}, "F7": {"Vzz_1e21_V_per_m2": 13.1, "asymmetry": 0.08}, "F8": {"Vzz_1e21_V_per_m2": 12.0, "asymmetry": 0.25}, "F9": {"Vzz_1e21_V_per_m2": 12.1, "asymmetry": 0.34}}}, "ground_state": {"method": "r²SCAN+U", "program": "dft", "energy_above_hull_meV_per_atom": 16, "magnetic_order": "antiferromagnetic"}, "notes_on_the_results": {"notes": ["By Löwdin's projections, V3's d orbitals hold 3.11 electrons, and dxy + dx²−y² − (dxz + dyz)/2 − dz² is −0.22, with z along the axis of Vzz; V4's d orbitals hold 3.10 electrons, and dxy + dx²−y² − (dxz + dyz)/2 − dz² is +0.19, with z along the axis of Vzz; V5's d orbitals hold 3.11 electrons, and dxy + dx²−y² − (dxz + dyz)/2 − dz² is −0.28, with z along the axis of Vzz. These counts move charge from anions to cations, so they compare only between sites with like neighbours, and to about 0.03 electron. A positive imbalance makes Vzz more positive, but uneven p orbitals, which aren't counted, often outweigh it.", "Where the asymmetry is near 1, Vzz's sign and axis say little.", "The remaining notes are on the crystal's structure and ground state.", "Another structure of this formula, one built by analogy in space group P-1, is large and not calculated here, and lies about 11 meV per atom below the crystal by learned potentials' estimate. The estimate rests on a structure that a learned potential relaxed, and DFT didn't.", "The electrons with a U may settle in several states, and this is the lowest that a search found in this cell."]}, "run_times": {"this_property": ["r²SCAN+U single point with electric field gradients (48 atoms, 96 k-points, spin-polarised): 3.5 min on 16 vCPUs (AMD EPYC).", "r²SCAN+U single point (48 atoms, 96 k-points, spin-polarised): 4.9 min on 16 vCPUs (AMD EPYC).", "Together these used 2.2 vCPU-hours."]}}